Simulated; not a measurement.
{"formula": "CaZrS3", "space_group": "Pnma", "property": "lattice thermal conductivity", "of": {"temperature_K": 300}, "method": {"name": "the phonons' Boltzmann equation with three-phonon, four-phonon and isotope scattering, and wave-like tunnelling between branches, on forces from r²SCAN", "program": "The DFT code, phono3py 4.13 and FourPhonon 1.3, with our own scripts for the force constants", "known_error": "In our test of r²SCAN near 300 K on 44 crystals that are bonded in three dimensions, it lay typically 13% above single crystals' measured values and 50% above polycrystals', and one in ten was off by a factor of 2."}, "notes": ["The crystal is taken as perfectly ordered, and any mixing of its elements on one kind of site, as in a solid solution, would usually lower the conductivity, and greatly if their masses differ widely.", "The conductivity is a mean over directions, for the perfect lattice as it is at 0 K, whether or not that survives to this temperature.", "The force constants were fitted to the forces in 70 randomly displaced supercells, with Born charges found by perturbation theory with r²SCAN.", "The strongest bonds set the cubic forces' share, which says little of a loosely held atom.", "The carriers' medians are weighted by the heat that each mode carries, and that of the free path needn't be the product of the other two. These medians follow whichever modes still carry the heat, so more scattering can raise them.", "The carriers' speed along a direction is only its part that way, and the figures that name no direction are of the mean.", "Branches are counted from the lowest at each wavevector.", "The phonons' mesh has 315 wavevectors, and a listed mode's share of the heat is that of all its equivalent wavevectors together. The modes nearest Γ also stand for the longer waves that the mesh misses, so their shares, and those of the lowest frequencies, depend on the mesh.", "Tunnelling between branches is in the conductivity, and is left out of the shares of the heat and of the medians.", "An element's sites are numbered in the order in which the structure lists them.", "Wavevectors q are in the reciprocal axes of the conventional cell.", "The remaining notes are on the crystal's structure and ground state.", "A crystal with this formula and space group has been made, but this one began from another, predicted structure, and needn't have the same arrangement of atoms.", "The gap in r²SCAN is typically 20 to 30% too narrow, by our tests."], "values": {"conductivity_W_per_m_K": 2.6, "conductivity_by_axis_W_per_m_K": {"a": 2.4, "b": 3.7, "c": 1.6}, "isotopically_pure_conductivity_W_per_m_K": 2.6, "conductivity_in_100_nm_grains_W_per_m_K": 2.1, "conductivity_by_axis_within_one_100_nm_grain_W_per_m_K": {"a": 1.9, "b": 3.0, "c": 1.2}, "frequency_below_which_heat_is_carried_in_100_nm_grains_cm-1": {"50%": 74, "90%": 201}, "percent_of_heat_by_the_lowest_three_branches_in_100_nm_grains": 42, "lattice_thermal_diffusivity_mm2_per_s": 1.4, "isochoric_heat_capacity_MJ_per_m3_K": 1.81, "heat_carriers": {"median_free_path_nm": 16, "median_speed_km_per_s": 2.7, "median_lifetime_ps": 5.2, "percent_of_heat_capacity_that_carries_half_the_heat": 1.1}, "heat_carriers_along_the_best_direction": {"median_speed_km_per_s": 2.0, "median_lifetime_ps": 3.8, "percent_of_heat_capacity_that_carries_half_the_heat": 1.4}, "heat_carriers_along_the_worst_direction": {"median_speed_km_per_s": 2.1, "median_lifetime_ps": 8.6, "percent_of_heat_capacity_that_carries_half_the_heat": 0.24}, "frequency_below_which_heat_is_carried_cm-1": {"50%": 60, "90%": 179}, "percent_of_heat_by_frequency_cm-1": {"0 to 25": 12, "25 to 50": 28, "50 to 75": 22, "75 to 100": 12, "100 to 125": 8, "125 to 150": 7, "150 to 175": 3, "175 to 200": 3, "200 to 225": 2, "225 to 250": 1, "over 250": 5}, "percent_of_heat_by_branch": {"1": 16, "2": 20, "3": 16, "4": 6, "5": 9, "6": 2, "7 to 60": 32}, "modes_that_carry_the_most_heat": [{"branch": 3, "at": "q = (0, 1/15, 0)", "equivalent_wavevectors": 2, "frequency_cm-1": 35, "speed_km_per_s": 6.0, "lifetime_ps": 28, "percent_of_heat": 4.2}, {"branch": 2, "at": "q = (1/7, 1/15, 1/3)", "equivalent_wavevectors": 8, "frequency_cm-1": 37, "speed_km_per_s": 3.2, "lifetime_ps": 15, "percent_of_heat": 2.4}, {"branch": 2, "at": "q = (0, 0, 1/3)", "equivalent_wavevectors": 2, "frequency_cm-1": 23, "speed_km_per_s": 3.0, "lifetime_ps": 39, "percent_of_heat": 2.3}, {"branch": 5, "at": "q = (1/7, 1/15, 1/3)", "equivalent_wavevectors": 8, "frequency_cm-1": 63, "speed_km_per_s": 4.8, "lifetime_ps": 5.9, "percent_of_heat": 2.2}, {"branch": 5, "at": "q = (1/7, 0, 1/3)", "equivalent_wavevectors": 4, "frequency_cm-1": 54, "speed_km_per_s": 5.1, "lifetime_ps": 8.8, "percent_of_heat": 2.2}, {"branch": 2, "at": "q = (0, 1/15, 0)", "equivalent_wavevectors": 2, "frequency_cm-1": 22, "speed_km_per_s": 3.8, "lifetime_ps": 35, "percent_of_heat": 2.1}, {"branch": 1, "at": "q = (1/7, 0, 0)", "equivalent_wavevectors": 2, "frequency_cm-1": 21, "speed_km_per_s": 3.1, "lifetime_ps": 43, "percent_of_heat": 2.1}, {"branch": 3, "at": "q = (1/7, 0, 0)", "equivalent_wavevectors": 2, "frequency_cm-1": 35, "speed_km_per_s": 5.1, "lifetime_ps": 16, "percent_of_heat": 2.0}], "heat_capacity_weighted_anharmonic_linewidth_percent_of_frequency": 2.1, "cubic_forces_at_classical_thermal_displacements_percent_of_harmonic": 17, "four_phonon_percent_of_heat_carrying_phonons_scattering": 8, "tunnelling_percent_of_conductivity": 12}, "structure": {"cell": {"a": 7.172, "b": 3.853, "c": 15.087}, "sites": [["Ca", "4c", 0.1246, 0.25, 0.2066], ["Zr", "4c", 0.2582, 0.25, 0.9553], ["S", "4c", 0.0147, 0.25, 0.4074], ["S", "4c", 0.1686, 0.25, 0.7924], ["S", "4c", 0.3747, 0.25, 0.556]], "relaxed_in": "r²SCAN", "starting_structure": "a calculated one from the Alexandria database"}, "ground_state": {"method": "r²SCAN", "program": "dft", "energy_above_hull_meV_per_atom": 41, "magnetic_order": "none"}, "notes_on_the_results": {"notes": ["The conductivity would be 8% higher without four-phonon scattering, and 1% lower in the relaxation-time approximation.", "Our own correction for the longest sound waves, which phono3py's mesh samples poorly, gives 12% of the conductivity.", "The grains' walls are taken to scatter every phonon. The conductivity in grains includes 0.30 W/(m K) of tunnelling, which was calculated again with the walls' scattering added to the modes' widths. The values by axis within one grain include tunnelling.", "Tunnelling isn't calculated again for the mean values without four-phonon scattering and with one isotope of each element, but is held at 0.30 W/(m K).", "By the fitted force constants, the lowest optical mode at Γ is 50 cm⁻¹, moving the atoms mostly along b, with 63% of its kinetic energy on Zr and 36% on S (22% on S3 and 15% on S1); and the lowest mode of the waves that double the cell, at q = (0, 0, 1/2), is 32 cm⁻¹, moving the atoms mostly along b, with 46% of its kinetic energy on Zr, 40% on S (16% on S3 and 14% on S1) and 14% on Ca. Under 40 cm⁻¹ the fit can be off by tens of cm⁻¹, and can hide a weak instability. A mode can be low because its atoms are heavy, so these shares needn't show which atom is held most loosely.", "A separate calculation of its harmonic spectrum, by frozen waves, found no imaginary mode at its own wavevectors.", "The remaining notes are on the crystal's structure and ground state.", "Another structure of this formula, one from the Materials Project in space group Pnma too but with its atoms arranged differently, lies 13 meV per atom below the crystal."]}, "run_times": {"this_property": ["Drawing of randomly displaced supercells: 2 s on 4 vCPUs (Intel Xeon).", "r²SCAN single point, 74 runs: from 5 s (60 atoms, 4 k-points) to 94 s (100 atoms, 12 k-points) on 16 vCPUs, summing to 27 min.", "r²SCAN DFPT permittivity and Born charges with their ground state (20 atoms, 36 k-points, further k-points of its own for the field's response): 39 s on 16 vCPUs (Intel Xeon).", "phono3py and FourPhonon, phonon Boltzmann transport with three-phonon scattering and randomly sampled four-phonon processes, after a fit of force constants to given forces (20 atoms, 315 three-phonon q-points): 3.7 min on 16 vCPUs (AMD EPYC).", "Together these used 8.3 vCPU-hours."]}}